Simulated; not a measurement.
{"layers_of": "HfCp", "formula": "HfC5H5", "series": "Only the coverage changes.", "abbreviations": {"Cp": "cyclopentadienyl, C5H5"}, "face": "HfN(100)", "about": "Part of a network of reactions for the thermal atomic layer deposition of HfN on itself. The slab was cut from the crystal at rev-vdW-DF2's lattice (a = 4.529 Å), and is 6.9 Å thick, with its lowest 50% of atoms held and Hf and N outermost. In rev-vdW-DF2 it had the lowest surface energy of 6 endings with the film's own formula, of 6 low-index faces that aren't polar, each in its smallest cell. In rev-vdW-DF2's tests of this slab with Cl, CO and an adatom, a finer k-mesh than the energies' moved an energy of adsorption by up to 0.02 eV (1.1%), a wider cell (where the site was the same) by 0.01 eV (0.6%), and more held layers by 0.07 eV (3.0%), where the percentages are of those energies' mean size. Its low work function can bring the program's warning of density in the vacuum, but 7.5 Å more vacuum moved the energies of NH₃, NH₂ and Br by at most 0.001 eV (0.1% of their binding). Vibrations are taken on a rigid slab, so by the reduced mass the stretch of a bond to one of its N, other than H's, can be a quarter or more too low.", "method": "Plane-wave PAW DFT in our DFT code. rev-vdW-DF2 made the structures and vibrations, from starts that learned potentials proposed, and r²SCAN+rVV10, optB88-vdW and RPBE are single points on those structures. optB88-vdW is close kin to rev-vdW-DF2, so their agreement shows little. RPBE has no dispersion, so it binds large fragments too weakly, to the slab and to each other. A star marks what is adsorbed. Energies are electronic, with no zero-point energy unless they say so. PET-MAD ran with D3 dispersion. The slab is Hf60N60, with its lowest 60 atoms held, in a cell of 1.54 nm² by 27.5 Å, with a dipole correction. Its k-mesh is 2×2 shifted for structures and 3×3 shifted for energies, which are extrapolated from a Gaussian smearing of 0.2 eV. Each energy had a search for lower electronic states. rev-vdW-DF2's also tested for a magnet, and the other methods have spin only where it found one. Each layer is the lowest that was found with every copy whole and touching the slab, and with no atom of the slab over about 1.8 Å from its site. It has to repeat with the cell, so an order that doesn't fit is missed. Copies may not come within bonding distance, of about 1.25 single bonds, except by metal, Si or B atoms, or as bare P. Nothing here tests a layer against breaking up, or against a compound of the film. The cell holds only a few copies, and some counts can't pack evenly in it. So where the binding jumps, and by how much, depends on the cell as well as on the ligand. ", "known_errors": ["Against 9 binding energies of H, O and small molecules on Ru, Rh and Ir, derived from measurements, the mean absolute error was 0.33 eV (29% of the mean size) in rev-vdW-DF2, 0.49 (43%) in r²SCAN+rVV10, 0.33 (29%) in optB88-vdW and 0.29 (25%) in RPBE. In rev-vdW-DF2, all of them were too strong. RPBE's error is mostly that of NH₃ and two alkanes, which it binds too weakly or not at all. In rev-vdW-DF2, 7 differences between them of over 0.2 eV (0.61 on average) were 25% off, and 100% had the right sign. So rev-vdW-DF2 missed our pass mark (0.2 eV and 25%, with differences under 50% off and 85% right in sign). Trends between faces are barely tested. No measured case had a halogen, a precursor or a large ligand, or was on Mo or a compound.", "Against the 7 densest layers seen in vacuum on Ru and Rh, the mean absolute error was 0.10 of a layer (17% of the mean size) in rev-vdW-DF2, 0.14 (23%) in r²SCAN+rVV10, 0.10 (17%) in optB88-vdW and 0.08 (14%) in RPBE. Ours end where one more molecule binds by under 30 kT, partly at assumed temperatures, and Cl's and Br's were 56% and 31% too dense in rev-vdW-DF2, though slow sticking may limit the measured ones. Against 2 measured falls of binding with coverage on Ru, the mean absolute error was 0.18 eV (41% of the mean size) in rev-vdW-DF2, 0.15 (34%) in r²SCAN+rVV10, 0.18 (40%) in optB88-vdW and 0.07 (16%) in RPBE. So rev-vdW-DF2 met our pass mark (20% in the layers, and 0.2 eV and 50% in the falls). No measured case was of a large ligand, or on Mo or a compound.", "For 42 random fragments and faces, a search twice as long from another seed differed by 0.010 eV a copy on average over 216 counts (4% of their mean change with coverage), and 0.24 at worst, where no atom of the slab had moved by over 0.8 Å. Where one had, it was 0.037 eV a copy on average over 69 counts (11% of their mean change with coverage), and 0.23 at worst.", "In 54 random cases with no spin in the narrower cells, VASP's r²SCAN+rVV10 gave the changes in a copy's mean energy with coverage within 0.011 eV of this program's on average (2.4% of their mean size), and 0.05 eV at worst."], "search": "At each count the learned potential PET-MAD began 80 to 144 relaxations, of ordered and random arrangements and of changes to the lowest. Another learned potential also ranked the lowest, with short anneals. DFT relaxed up to 4 of each count, and a lower one may exist.", "reaction": "Hf(solid) + 5 CH4(g) → Hf(Cp)* + 7.5 H2(g)", "how_to_read": "A further copy's energy is the mean for those added since the row before. Structures have z from the clean slab's highest atom, and leave out H. Distances between copies leave out H.", "clean_face_in_rev-vdW-DF2": {"sides_Å": [[13.2, 0.0], [-6.21, 11.65]], "repeats_of_its_smallest_cell": 15, "work_function_eV": 2.87, "highest_atoms_Å": "Hf -0.38 8.16 -2.33; Hf 2.73 8.93 -2.33; Hf 5.84 9.71 -2.33; Hf 0.40 5.05 -2.33; Hf 3.51 5.83 -2.33; Hf 6.61 6.60 -2.33; Hf -3.49 7.38 -2.33; Hf 1.18 1.94 -2.33; Hf 4.28 2.72 -2.33; Hf 7.39 3.50 -2.33; Hf 10.50 4.27 -2.33; Hf -4.26 10.49 -2.33; Hf -1.16 11.26 -2.33; Hf 8.17 0.39 -2.33; Hf 11.27 1.17 -2.33; N -2.32 9.32 -2.29; N 0.79 10.10 -2.29; N 3.89 10.87 -2.29; N -1.54 6.21 -2.29; N 1.56 6.99 -2.29; N 4.67 7.77 -2.29; N 7.78 8.54 -2.29; N -0.77 3.11 -2.29; N 2.34 3.88 -2.29; N 5.45 4.66 -2.29; N 8.55 5.44 -2.29; N 0.01 0.00 -2.29; N 3.12 0.78 -2.29; N 6.22 1.55 -2.29; N 9.33 2.33 -2.29; Hf -2.32 9.32 -0.14; Hf 0.79 10.10 -0.14; Hf 3.89 10.87 -0.14; Hf -1.54 6.21 -0.14; Hf 1.56 6.99 -0.14; Hf 4.67 7.77 -0.14; Hf 7.78 8.54 -0.14; Hf -0.77 3.11 -0.14; Hf 2.34 3.88 -0.14; Hf 5.45 4.66 -0.14; Hf 8.55 5.44 -0.14; Hf 0.01 0.00 -0.14; Hf 3.12 0.78 -0.14; Hf 6.22 1.55 -0.14; Hf 9.33 2.33 -0.14; N -0.38 8.16 0.00; N 2.73 8.93 0.00; N 5.84 9.71 0.00; N 0.40 5.05 0.00; N 3.51 5.83 0.00; N 6.61 6.60 0.00; N -3.49 7.38 0.00; N 1.18 1.94 0.00; N 4.28 2.72 0.00; N 7.39 3.50 0.00; N 10.50 4.27 0.00; N -4.26 10.49 0.00; N -1.16 11.26 0.00; N 8.17 0.39 0.00; N 11.27 1.17 0.00"}, "layers": [{"copies": 1, "per_nm²": 0.6, "each_further_copy_eV": {"rev-vdW-DF2": 5.21, "r²SCAN+rVV10": 5.59, "optB88-vdW": 5.04, "RPBE": 6.28, "range": "1.24 eV, 22% of their mean size (0.55 eV without RPBE)", "signs": "agree"}, "in_rev-vdW-DF2": {"copies_by_their_bonds": {"Hf to 4 Hf and 1 N": 1}, "bonds_to_the_slab_Å": {"Hf–Hf": "3.14", "Hf–N": "2.12"}, "mean_bader_charge_e": 0.21, "work_function_eV": 3.29, "moment_of_the_cell_μB": 1.42, "largest_move_of_a_slab_atom_Å": 0.1, "structure_Å": "Hf 11.27 1.17 2.07; C 10.43 2.04 4.26; C 11.84 2.24 4.25; C 12.46 0.96 4.28; C 11.44 -0.02 4.31; C 10.18 0.64 4.30"}}, {"copies": 2, "per_nm²": 1.3, "each_further_copy_eV": {"rev-vdW-DF2": 4.04, "r²SCAN+rVV10": 4.61, "optB88-vdW": 3.94, "RPBE": 5.89, "range": "1.95 eV, 42% of their mean size (0.67 eV without RPBE)", "signs": "agree"}, "mean_of_all_copies_eV": {"rev-vdW-DF2": 4.62, "r²SCAN+rVV10": 5.1, "optB88-vdW": 4.49, "RPBE": 6.09}, "in_rev-vdW-DF2": {"copies_by_their_bonds": {"C to 1 Hf; Hf to 4 Hf and 1 N": 2}, "bonds_to_the_slab_Å": {"C–Hf": "2.81", "Hf–Hf": "3.09 to 3.19", "Hf–N": "2.14"}, "to_the_nearest_other_copy_Å": "3.00", "contacts_of_bonding_length_between_copies": {"Hf–Hf": 1}, "mean_bader_charge_e": 0.17, "work_function_eV": 3.11, "largest_move_of_a_slab_atom_Å": 0.15, "structure_Å": "Hf 5.84 9.61 2.06; C 4.80 9.58 4.38; C 5.55 10.78 4.30; C 4.97 11.61 3.32; C 3.85 10.91 2.75; C 3.74 9.65 3.44; Hf 6.61 6.70 2.06; C 6.89 5.54 4.31; C 7.47 4.70 3.32; C 8.59 5.40 2.76; C 8.71 6.66 3.43; C 7.66 6.74 4.38"}}, {"copies": 3, "per_nm²": 1.9, "each_further_copy_eV": {"rev-vdW-DF2": 3.72, "r²SCAN+rVV10": 4.2, "optB88-vdW": 3.6, "RPBE": 5.37, "range": "1.77 eV, 42% of their mean size (0.60 eV without RPBE)", "signs": "agree"}, "mean_of_all_copies_eV": {"rev-vdW-DF2": 4.32, "r²SCAN+rVV10": 4.8, "optB88-vdW": 4.19, "RPBE": 5.85}, "in_rev-vdW-DF2": {"copies_by_their_bonds": {"C to 1 Hf; Hf to 4 Hf and 1 N": 3}, "bonds_to_the_slab_Å": {"C–Hf": "2.73 to 2.82", "Hf–Hf": "3.03 to 3.25", "Hf–N": "2.17"}, "to_the_nearest_other_copy_Å": "3.06", "contacts_of_bonding_length_between_copies": {"Hf–Hf": 2}, "mean_bader_charge_e": 0.17, "work_function_eV": 3.17, "largest_move_of_a_slab_atom_Å": 0.15, "structure_Å": "Hf 3.51 5.84 2.08; C 2.35 5.36 4.31; C 1.54 4.79 3.29; C 2.30 3.74 2.67; C 3.56 3.65 3.35; C 3.59 4.65 4.34; Hf 6.46 6.67 2.10; C 7.04 5.97 4.46; C 7.45 4.94 3.58; C 8.52 5.45 2.77; C 8.75 6.81 3.18; C 7.82 7.12 4.20; Hf 2.86 8.83 2.10; C 2.63 10.23 4.21; C 1.95 10.93 3.19; C 0.85 10.13 2.76; C 0.84 8.93 3.56; C 1.93 9.01 4.45"}}, {"copies": 4, "per_nm²": 2.6, "each_further_copy_eV": {"rev-vdW-DF2": 2.78, "r²SCAN+rVV10": 3.23, "optB88-vdW": 2.68, "RPBE": 4.65, "range": "1.97 eV, 59% of their mean size (0.55 eV without RPBE)", "signs": "agree"}, "mean_of_all_copies_eV": {"rev-vdW-DF2": 3.94, "r²SCAN+rVV10": 4.41, "optB88-vdW": 3.81, "RPBE": 5.55}, "in_rev-vdW-DF2": {"copies_by_their_bonds": {"C to 1 Hf; Hf to 4 Hf and 1 N": 4}, "bonds_to_the_slab_Å": {"C–Hf": "2.78 to 2.80", "Hf–Hf": "3.11 to 3.22", "Hf–N": "2.19"}, "to_the_nearest_other_copy_Å": "3.09", "contacts_of_bonding_length_between_copies": {"Hf–Hf": 4}, "mean_bader_charge_e": 0.14, "work_function_eV": 3.2, "largest_move_of_a_slab_atom_Å": 0.13, "structure_Å": "Hf 5.82 9.62 2.11; C 7.23 10.03 4.20; C 7.86 10.75 3.16; C 6.97 11.77 2.72; C 5.79 11.70 3.53; C 5.96 10.63 4.44; Hf 3.52 5.92 2.11; C 2.11 5.50 4.21; C 1.48 4.79 3.16; C 2.37 3.76 2.72; C 3.55 3.83 3.53; C 3.38 4.90 4.44; Hf 6.53 6.61 2.11; C 6.95 5.18 4.19; C 7.69 4.57 3.14; C 8.70 5.49 2.73; C 8.59 6.66 3.55; C 7.52 6.46 4.45; Hf 2.81 8.93 2.11; C 2.39 10.35 4.19; C 1.66 10.96 3.15; C 0.64 10.05 2.73; C 0.74 8.88 3.54; C 1.81 9.07 4.45"}}, {"copies": 5, "per_nm²": 3.2, "each_further_copy_eV": {"rev-vdW-DF2": 5.24, "r²SCAN+rVV10": 5.53, "optB88-vdW": 5.15, "RPBE": 7.66, "range": "2.51 eV, 43% of their mean size (0.38 eV without RPBE)", "signs": "agree"}, "mean_of_all_copies_eV": {"rev-vdW-DF2": 4.2, "r²SCAN+rVV10": 4.63, "optB88-vdW": 4.08, "RPBE": 5.97}, "in_rev-vdW-DF2": {"copies_by_their_bonds": {"C to 1 Hf; H to 1 Hf; Hf to 4 Hf and 1 N": 2, "Hf to 4 Hf and 1 N": 2, "C to 1 Hf (×2); Hf to 4 Hf and 1 N": 1}, "bonds_to_the_slab_Å": {"C–Hf": "2.51 to 2.64", "Hf–Hf": "3.05 to 3.37", "Hf–N": "2.20 to 2.27", "H–Hf": "2.27 to 2.28"}, "to_the_nearest_other_copy_Å": "2.55 to 3.17", "contacts_of_bonding_length_between_copies": {"Hf–Hf": 5, "C–Hf": 3}, "mean_bader_charge_e": 0.12, "work_function_eV": 3.1, "largest_move_of_a_slab_atom_Å": 0.15, "structure_Å": "Hf 3.00 8.93 2.19; C 1.67 8.70 4.43; C 1.19 9.76 3.64; C 0.71 9.22 2.35; C 1.07 7.73 2.38; C 1.67 7.49 3.70; Hf 6.47 6.74 2.25; C 4.46 5.21 3.03; C 5.49 4.36 2.51; C 6.61 4.43 3.40; C 6.26 5.30 4.45; C 4.95 5.80 4.21; Hf 1.91 -1.23 2.21; C 2.37 0.06 4.46; C 3.54 -0.69 4.17; C 4.13 -0.13 3.01; C 3.27 0.91 2.54; C 2.17 1.02 3.46; Hf -3.55 7.34 2.14; C -3.61 6.03 4.32; C -2.85 5.25 3.42; C -1.67 5.98 3.11; C -1.70 7.20 3.84; C -2.90 7.23 4.59; Hf 5.91 9.70 2.08; C 4.83 9.12 4.10; C 4.95 10.55 4.32; C 6.28 10.94 4.28; C 7.14 9.78 4.04; C 6.23 8.57 3.99"}}, {"copies": 6, "per_nm²": 3.9, "each_further_copy_eV": {"rev-vdW-DF2": 4.11, "r²SCAN+rVV10": 4.5, "optB88-vdW": 4.0, "RPBE": 6.46, "range": "2.46 eV, 52% of their mean size (0.50 eV without RPBE)", "signs": "agree"}, "mean_of_all_copies_eV": {"rev-vdW-DF2": 4.18, "r²SCAN+rVV10": 4.61, "optB88-vdW": 4.07, "RPBE": 6.05}, "in_rev-vdW-DF2": {"copies_by_their_bonds": {"C to 1 Hf (×2); Hf to 4 Hf and 1 N": 2, "C to 1 Hf; H to 1 Hf; Hf to 4 Hf and 1 N": 2, "Hf to 4 Hf and 1 N": 2}, "bonds_to_the_slab_Å": {"C–Hf": "2.52 to 2.63", "Hf–Hf": "3.03 to 3.31", "Hf–N": "2.20 to 2.26", "H–Hf": "2.23"}, "to_the_nearest_other_copy_Å": "2.53 to 3.23", "contacts_of_bonding_length_between_copies": {"Hf–Hf": 6, "C–Hf": 4}, "mean_bader_charge_e": 0.09, "work_function_eV": 2.99, "largest_move_of_a_slab_atom_Å": 0.16, "structure_Å": "Hf 2.95 9.04 2.19; C 1.68 8.88 4.43; C 1.16 9.91 3.62; C 0.65 9.32 2.37; C 0.98 7.85 2.44; C 1.64 7.65 3.73; Hf 11.29 0.92 2.20; C 11.90 2.72 3.73; C 11.42 3.21 2.44; C 9.96 2.81 2.37; C 9.68 2.09 3.62; C 10.83 2.11 4.43; Hf 6.57 6.66 2.23; C 4.62 5.38 3.34; C 5.29 4.46 2.48; C 6.56 4.16 3.05; C 6.69 4.91 4.23; C 5.48 5.64 4.42; Hf 1.87 -1.15 2.24; C 2.22 0.33 4.41; C 3.43 -0.41 4.26; C 4.07 0.02 3.08; C 3.24 1.00 2.47; C 2.09 1.19 3.31; Hf -3.49 7.38 2.21; C -3.87 6.78 4.65; C -3.03 5.77 4.12; C -1.78 6.37 3.80; C -1.85 7.75 4.12; C -3.14 8.00 4.65; Hf 5.91 9.66 2.06; C 4.93 8.88 4.19; C 4.83 10.29 4.37; C 6.10 10.90 4.16; C 7.13 9.83 3.96; C 6.35 8.51 3.97"}}, {"copies": 7, "per_nm²": 4.5, "each_further_copy_eV": {"rev-vdW-DF2": 5.65, "r²SCAN+rVV10": 6.04, "optB88-vdW": 5.61, "RPBE": 8.6, "range": "2.99 eV, 46% of their mean size (0.43 eV without RPBE)", "signs": "agree"}, "mean_of_all_copies_eV": {"rev-vdW-DF2": 4.39, "r²SCAN+rVV10": 4.81, "optB88-vdW": 4.29, "RPBE": 6.42}, "in_rev-vdW-DF2": {"copies_by_their_bonds": {"C to 1 Hf; H to 1 Hf; Hf to 4 Hf and 1 N": 3, "Hf to 4 Hf and 1 N": 2, "C to 1 Hf (×2); Hf to 4 Hf and 1 N": 2}, "bonds_to_the_slab_Å": {"C–Hf": "2.51 to 2.63", "Hf–Hf": "3.04 to 3.43", "Hf–N": "2.21 to 2.29", "H–Hf": "2.17 to 2.30"}, "to_the_nearest_other_copy_Å": "2.32 to 3.00", "contacts_of_bonding_length_between_copies": {"Hf–Hf": 8, "C–Hf": 5}, "mean_bader_charge_e": 0.07, "work_function_eV": 2.96, "largest_move_of_a_slab_atom_Å": 0.28, "structure_Å": "Hf -3.45 7.44 2.24; C -3.82 6.85 4.77; C -2.87 5.94 4.24; C -1.71 6.67 3.89; C -1.94 8.03 4.20; C -3.24 8.14 4.75; Hf 5.91 9.74 2.07; C 6.20 8.59 3.98; C 7.14 9.77 4.04; C 6.33 10.94 4.31; C 4.98 10.60 4.33; C 4.81 9.18 4.07; Hf 3.45 5.81 2.24; C 1.48 5.92 3.95; C 1.12 5.43 2.66; C 1.77 4.14 2.47; C 2.48 3.89 3.70; C 2.26 4.95 4.59; Hf 6.54 6.75 2.25; C 5.18 5.38 3.74; C 5.26 4.30 2.63; C 6.77 4.30 2.40; C 7.41 4.82 3.60; C 6.46 5.43 4.40; Hf 2.95 9.14 2.22; C 1.86 10.47 4.31; C 1.38 11.04 3.12; C 0.66 10.02 2.42; C 0.74 8.82 3.19; C 1.48 9.10 4.36; Hf 1.93 -1.21 2.22; C 2.35 0.12 4.49; C 3.64 -0.41 4.21; C 4.09 0.15 3.00; C 3.05 0.99 2.48; C 1.97 0.96 3.43; Hf 11.27 1.02 2.17; C 12.00 2.82 3.67; C 11.47 3.29 2.38; C 10.00 2.91 2.37; C 9.75 2.25 3.66; C 10.94 2.26 4.42"}}, {"copies": 8, "per_nm²": 5.2, "each_further_copy_eV": {"rev-vdW-DF2": 7.09, "r²SCAN+rVV10": 7.62, "optB88-vdW": 6.99, "RPBE": 9.45, "range": "2.46 eV, 32% of their mean size (0.63 eV without RPBE)", "signs": "agree"}, "mean_of_all_copies_eV": {"rev-vdW-DF2": 4.73, "r²SCAN+rVV10": 5.16, "optB88-vdW": 4.63, "RPBE": 6.8}, "in_rev-vdW-DF2": {"copies_by_their_bonds": {"C to 1 Hf; H to 1 Hf; Hf to 4 Hf and 1 N": 3, "C to 1 Hf (×2); Hf to 4 Hf and 1 N": 2, "Hf to 4 Hf and 1 N": 2, "Hf to 1 Hf": 1}, "bonds_to_the_slab_Å": {"C–Hf": "2.39 to 2.76", "Hf–Hf": "3.08 to 3.65", "Hf–N": "2.21 to 2.30", "H–Hf": "2.23 to 2.29"}, "to_the_nearest_other_copy_Å": "2.27 to 2.94", "contacts_of_bonding_length_between_copies": {"Hf–Hf": 8, "C–Hf": 8, "H–Hf": 1}, "mean_bader_charge_e": 0.03, "work_function_eV": 3.1, "largest_move_of_a_slab_atom_Å": 0.19, "structure_Å": "Hf 3.51 5.79 2.23; C 1.55 5.73 3.99; C 1.17 5.26 2.71; C 1.91 4.04 2.43; C 2.71 3.79 3.61; C 2.45 4.80 4.55; Hf 6.11 0.74 3.57; C 5.55 2.54 5.27; C 6.96 2.36 5.35; C 7.21 1.06 5.85; C 5.96 0.42 6.04; C 4.93 1.35 5.71; Hf -4.31 10.49 2.24; C -4.01 11.77 4.48; C -2.94 10.88 4.26; C -2.13 11.40 3.12; C -3.05 12.43 2.45; C -4.16 12.64 3.40; Hf 2.85 9.08 2.24; C 1.89 10.08 4.42; C 1.74 11.08 3.36; C 0.90 10.41 2.29; C 0.53 9.09 2.84; C 1.10 8.97 4.15; Hf 6.55 6.80 2.21; C 5.33 5.43 3.70; C 5.48 4.45 2.52; C 7.00 4.46 2.33; C 7.59 5.00 3.55; C 6.61 5.53 4.36; Hf 5.87 9.74 2.07; C 6.19 8.61 3.97; C 7.10 9.80 4.02; C 6.26 10.96 4.29; C 4.92 10.57 4.35; C 4.80 9.15 4.10; Hf 11.36 1.01 2.17; C 9.92 2.27 3.66; C 10.15 2.94 2.38; C 11.62 3.29 2.36; C 12.15 2.83 3.64; C 11.11 2.27 4.41; Hf -3.45 7.40 2.30; C -3.55 6.56 4.88; C -2.54 5.87 4.17; C -1.55 6.82 3.80; C -1.97 8.09 4.25; C -3.21 7.92 4.92"}}], "denser_layers": "With 9 copies PET-MAD's relaxations left no such layer: a copy broke up (18 starts); two copies came within bonding distance (10 starts); a copy rose out of contact with the slab (4 starts). DFT didn't try that count. So the last row is where the search ended, and a real layer may saturate before or after it.", "unevenness": "In rev-vdW-DF2 these counts lie above patches of a thinner and a denser layer: 2 (1.37 eV a cell), 3 (1.15 eV a cell), 5 (0.56 eV a cell). Either the copies gather into islands, or the cell or the search missed a lower arrangement.", "whether_the_methods_agree_on_further_copies": {"margin_eV": 0.05, "on_each_member's_sign": {"agree": 8, "disagree": 0}, "on_each_pair's_order": {"agree": 25, "disagree": 3}}, "run_times": ["a search for a fragment's layers with the learned potential PET-MAD (230 atoms): 8,924 s on 16 vCPUs (AMD EPYC).", "anneals by molecular dynamics, and relaxations with a learned potential, and not DFT, 8 runs (131 to 208 atoms): 98 to 138 s each on one shared H100.", "relaxations with a learned potential, and not DFT, 8 runs (131 to 208 atoms): 2 to 4 s each on one shared H100.", "rev-vdW-DF2 relaxation of a slab in our DFT code, 29 runs (120 to 208 atoms): 125 to 4,263 s each on 16 vCPUs (AMD EPYC, Intel Xeon).", "rev-vdW-DF2 single point on a slab in our DFT code, with a search for lower electronic states, 9 runs (120 to 208 atoms): 568 to 1,722 s each on 32 vCPUs (AMD EPYC, Intel Xeon).", "r²SCAN+rVV10 single point on a slab in our DFT code, with a search for lower electronic states, 2 runs (131 to 208 atoms): 629 to 1,638 s each on 32 vCPUs (Intel Xeon).", "optB88-vdW single point on a slab in our DFT code, with a search for lower electronic states, 2 runs (131 to 208 atoms): 223 to 868 s each on 32 vCPUs (Intel Xeon).", "RPBE single point on a slab in our DFT code, with a search for lower electronic states, 2 runs (131 to 208 atoms): 239 to 1,541 s each on 32 vCPUs (Intel Xeon).", "a run of our DFT code that needed more memory, 7 runs (120 to 197 atoms): 228 to 447 s each on 16 vCPUs (AMD EPYC, Intel Xeon).", "r²SCAN+rVV10 single point on a slab in our DFT code, with a search for lower electronic states, 7 runs (120 to 197 atoms): 712 to 2,491 s each on 16 vCPUs (AMD EPYC, Intel Xeon).", "optB88-vdW single point on a slab in our DFT code, with a search for lower electronic states, 7 runs (120 to 197 atoms): 217 to 448 s each on 16 vCPUs (AMD EPYC, Intel Xeon).", "RPBE single point on a slab in our DFT code, with a search for lower electronic states, 7 runs (120 to 197 atoms): 209 to 780 s each on 16 vCPUs (AMD EPYC, Intel Xeon).", "rev-vdW-DF2 single point on a slab in our DFT code, with a search for lower electronic states (120 atoms): 122 s on 16 vCPUs (AMD EPYC)."]}